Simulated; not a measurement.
{"formula": "Cu2HgSnTe2Se2", "space_group": "C2", "property": "phonon spectrum", "method": {"name": "harmonic phonons by finite displacements in r²SCAN+rVV10", "program": "The DFT code for the forces and phonopy 4.13 for the dynamical matrices, with our own scripts for the force constants, their interpolation and the sums", "known_error": "In our tests on crystals that r²SCAN makes metals without moments, the entropy at 298 K was typically 2% from the measured one and at worst 13% too low (13 crystals), the highest optical frequency at Γ, without any longitudinal shift, typically 4% and at worst 14% (14), and the zone's boundary wasn't tested. Those tests had phonopy's usual interpolation, and not this one, which hasn't been tested against measurement. It's least sure for the softest sound waves, which it can make too stiff or too soft, and so for the displacements, above all in layers, chains or molecules."}, "notes": ["The force constants are from frozen waves at 6 distinct wavevectors, on a superlattice that is at least 12 Å across.", "The electrons are smeared by 0.15 eV, which weakens any anomaly that comes from the Fermi surface.", "The sums over the modes are given whether or not the crystal survives to each temperature, and leave out anharmonicity, thermal expansion and the electrons' part.", "The k-points can move a metal's low modes far: in our tests a denser mesh raised one by half in one metal, and made a large imaginary one real in another.", "An instability that the Fermi surface causes between the calculated wavevectors could be missed, as could a weak one to a uniform strain.", "The Debye temperature is that of a Debye spectrum with the same mean frequency, and can lie far from the usual one, which rests on the sound waves.", "Wavevectors q are in the reciprocal axes of the conventional cell.", "The values leave out spin–orbit coupling.", "The remaining notes are on the crystal's structure and ground state.", "r²SCAN+rVV10 puts Cu's and Ag's filled d levels too high, so such a compound's gap is typically 0.6 to 1.1 eV too narrow, and can close."], "caution": "Some of these results are doubtful; see the notes after them.", "values": {"has_imaginary_modes": false, "highest_frequency_cm-1": 224, "optical_frequencies_at_gamma_cm-1": [34, 35, 48, 62, 66, 67, 119, 120, 133, 142, 148, 150, 153, 160, 165, 169, 181, 186, 193, 199, 219], "frequencies_at_zone_boundary_cm-1": {"q = (1, 0, 0)": [26, 27, 35, 42, 42, 52, 58, 58, 84, 99, 122, 123, 147, 149, 157, 158, 158, 167, 172, 182, 185, 194, 202, 224], "q = (1/2, 1/2, 1/2)": [28, 30, 32, 36, 41, 45, 57, 63, 101, 109, 118, 128, 138, 140, 157, 158, 161, 169, 170, 185, 189, 190, 200, 222], "q = (1, 0, 1/2)": [32, 35, 39, 47, 55, 59, 64, 65, 94, 100, 115, 123, 136, 140, 148, 156, 157, 171, 176, 187, 187, 196, 206, 220], "q = (1/2, 1/2, 0)": [33, 35, 38, 47, 56, 59, 64, 67, 93, 97, 118, 121, 140, 141, 148, 154, 157, 170, 177, 186, 190, 193, 207, 218], "q = (0, 0, 1/2)": [33, 36, 37, 46, 56, 60, 65, 68, 88, 98, 119, 123, 138, 142, 148, 154, 157, 172, 174, 183, 193, 196, 205, 217]}, "dispersion_cm-1": {"(ζ, 0, 0)": {"ζ = 0": [0, 0, 0, 34, 35, 48, 62, 66, 67, 119, 120, 133, 143, 148, 150, 153, 160, 165, 169, 181, 186, 193, 199, 219], "ζ = 1/4*": [12, 12, 24, 34, 35, 48, 61, 65, 65, 119, 120, 130, 143, 146, 150, 156, 160, 166, 170, 181, 186, 194, 200, 220], "ζ = 1/2*": [21, 22, 36, 37, 40, 52, 57, 63, 63, 119, 121, 123, 145, 146, 153, 158, 160, 166, 171, 182, 185, 194, 201, 221], "ζ = 3/4*": [25, 26, 36, 40, 41, 54, 59, 60, 72, 109, 122, 122, 147, 148, 155, 158, 159, 167, 172, 182, 185, 194, 202, 223], "ζ = 1": [26, 27, 35, 42, 42, 52, 58, 58, 84, 99, 122, 123, 147, 149, 157, 158, 158, 167, 172, 182, 185, 194, 202, 224]}, "(0, ζ, 0)": {"ζ = 0": [0, 0, 0, 34, 35, 48, 62, 66, 67, 119, 120, 133, 143, 148, 150, 153, 160, 165, 169, 181, 186, 193, 199, 219], "ζ = 1/4*": [23, 26, 36, 40, 48, 51, 59, 67, 70, 116, 118, 130, 142, 142, 148, 154, 157, 170, 172, 183, 188, 194, 202, 218], "ζ = 1/2*": [32, 37, 37, 47, 57, 58, 65, 65, 89, 104, 113, 124, 139, 141, 148, 154, 156, 170, 176, 186, 191, 192, 207, 218], "ζ = 3/4*": [31, 33, 37, 46, 50, 56, 59, 60, 89, 104, 116, 123, 141, 146, 151, 157, 157, 168, 175, 186, 187, 193, 205, 221], "ζ = 1": [26, 27, 35, 42, 42, 52, 58, 58, 84, 99, 122, 123, 147, 149, 157, 158, 158, 167, 172, 182, 185, 194, 202, 224]}, "(0, 0, ζ)": {"ζ = 0": [0, 0, 0, 34, 35, 48, 62, 66, 67, 119, 120, 133, 143, 148, 150, 153, 160, 165, 169, 181, 186, 193, 199, 219], "ζ = 1/8*": [13, 15, 25, 35, 38, 49, 60, 66, 68, 118, 120, 132, 142, 147, 150, 153, 160, 166, 172, 181, 186, 194, 200, 219], "ζ = 1/4*": [24, 27, 36, 40, 50, 53, 59, 66, 69, 114, 120, 128, 140, 145, 149, 153, 159, 168, 174, 183, 187, 195, 202, 218], "ζ = 3/8*": [31, 33, 38, 45, 54, 59, 65, 69, 75, 107, 120, 124, 138, 143, 148, 154, 158, 171, 174, 183, 191, 195, 204, 217], "ζ = 1/2": [33, 36, 37, 46, 56, 60, 65, 68, 88, 98, 119, 123, 138, 142, 148, 154, 157, 172, 174, 183, 193, 196, 205, 217]}}, "density_of_states": {"bin_width_cm-1": 20, "percent_of_modes": [0, 14, 13, 8, 2, 8, 8, 17, 9, 13, 7, 2]}, "mean_frequency_cm-1": 120, "mean_frequency_by_element_cm-1": {"Cu": 120, "Hg": 60, "Sn": 131, "Te": 115, "Se": 149}, "debye_temperature_of_the_mean_frequency_K": 230, "widest_gap_cm-1": 10, "branch_groups": [{"branches": 23, "range_cm-1": [0, 207], "kinetic_energy_percent": {"Cu": 26, "Te": 26, "Se": 24, "Hg": 13, "Sn": 11}}, {"branches": 1, "range_cm-1": [217, 224], "kinetic_energy_percent": {"Se": 56, "Sn": 42}}], "zero_point_energy_meV_per_atom": 22.3, "vibrational_free_energy_meV_per_atom": {"50 K": 21, "100 K": 13, "200 K": -15, "298 K": -54, "600 K": -220, "1000 K": -499}, "vibrational_entropy_J_per_K_mol_atoms": {"50 K": 8.5, "100 K": 19.1, "200 K": 34.0, "298 K": 43.4, "600 K": 60.5, "1000 K": 73.2}, "isochoric_heat_capacity_J_per_K_mol_atoms": {"50 K": 11.4, "100 K": 19.0, "200 K": 23.1, "298 K": 24.1, "600 K": 24.7, "1000 K": 24.9}, "isochoric_specific_heat_at_298_K_J_per_g_K": 0.224, "mean_on_site_force_constant_N_per_m": {"Cu": 64, "Hg": 64, "Sn": 153, "Te": 120, "Se": 119}, "rms_displacement_along_one_axis_at_298_K_Å": {"Cu": 0.142, "Hg": 0.157, "Sn": 0.11, "Te": 0.115, "Se": 0.116}, "rms_displacement_along_one_axis_at_0_K_Å": {"Cu": 0.054, "Hg": 0.045, "Sn": 0.04, "Te": 0.04, "Se": 0.044}, "rms_displacement_by_axis_at_298_K_Å": {"Cu": {"a": 0.145, "b": 0.14, "c": 0.139}, "Hg": {"a": 0.145, "b": 0.159, "c": 0.162}, "Sn": {"a": 0.106, "b": 0.113, "c": 0.113}, "Te": {"a": 0.117, "b": 0.115, "c": 0.116}, "Se": {"a": 0.11, "b": 0.117, "c": 0.116}}}, "structure": {"cell": {"a": 13.254, "b": 6.028, "c": 6.018, "beta": 116.4}, "sites": [["Cu", "4c", 0.2499, 0, 0.2766], ["Hg", "2a", 0, 0.4976, 0], ["Sn", "2b", 0, 0.0284, 0.5], ["Te", "4c", 0.1451, 0.7609, 0.8873], ["Se", "4c", 0.14, 0.2514, 0.3918]], "relaxed_in": "r²SCAN+rVV10", "starting_structure": "a calculated one from the Open Quantum Materials Database"}, "ground_state": {"method": "r²SCAN+rVV10", "program": "dft", "energy_above_hull_meV_per_atom": 23, "magnetic_order": "none"}, "notes_on_the_results": {"notes": ["For the interpolation, each force constant is shared among its pair's periodic images, with weights that fall as the seventh power of their distance, and the shares are then adjusted to meet Born and Huang's conditions of rotational invariance and zero stress. That leaves the modes at the superlattice's own wavevectors as they were calculated.", "The zone's boundary is listed only where a wave doubles the cell. The softest mode there has 63% of its kinetic energy on Hg, 13% on Te and 11% on Se. Hg moves furthest.", "It's calculated as a metal, without LO–TO splitting, so if the real crystal has a gap, the top of each band of modes may be too low.", "The dispersion's lines are in the reciprocal axes of the conventional cell, and run from Γ up to the wave that doubles the primitive cell. A point with * is interpolated, which is least sure for the lowest branches, and can make a real mode imaginary, or an imaginary one real."]}, "run_times": {"this_property": ["r²SCAN+rVV10 single point, 114 runs: from 26 s (8 atoms, 480 k-points) to 1.7 min (16 atoms, 240 k-points) on 16 vCPUs, summing to 2.1 h.", "phonopy, phonon spectrum and thermal properties from given force constants (8 atoms): 1 s on 4 vCPUs (AMD EPYC).", "phonopy, phonon spectrum and thermal properties from given force constants (8 atoms): 2 s on 1 vCPU (Intel Xeon).", "phonopy, phonon density of states from given force constants (8 atoms): 1 s on 1 vCPU (Intel Xeon).", "phonopy, phonon dispersion from given force constants (8 atoms): 1 s on 1 vCPU (Intel Xeon).", "Together these used 33 vCPU-hours."]}}